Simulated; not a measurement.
{"formula": "Ca4Pd4Si3", "space_group": "C2/c", "property": "Bader charges", "method": {"name": "r²SCAN, with Bader's analysis of the density", "program": "our DFT code", "known_error": "In our tests on over 100 crystals, our DFT code's and VASP's mean charges of an element differed by 0.01 e in the median, and by about 0.3 e at most, in perchlorates, where our DFT code's match a calculation with all the electrons."}, "notes": ["Sites are numbered by element in the order of the structure's list, and are given only where an element's atoms differ by 0.05 e or more.", "A Bader charge is not an oxidation state: in a salt it's usually smaller, and in an alloy it also counts how the atoms share the space.", "Our own script averages the atoms' charges, and gives any maximum of the density on a bond between two like atoms of a non-metal or metalloid to those atoms.", "Electrons between the atoms, as in an electride, count as an atom's unless the density has a maximum there."], "values": {"mean_charges_e": {"Ca": 1.38, "Pd": -1.12, "Si": -0.34}, "charges_of_unlike_sites_e": {"Pd1": -1.17, "Pd2": -1.07, "Si1": -0.46, "Si2": -0.29}, "mean_basin_volumes_Å3": {"Ca": 13.7, "Pd": 24.9, "Si": 21.4}}, "structure": {"cell": {"a": 20.845, "b": 5.68, "c": 7.825, "beta": 109.33}, "sites": [["Ca", "8f", 0.0676, 0.1336, 0.1736], ["Ca", "8f", 0.1695, 0.3754, 0.9068], ["Pd", "8f", 0.0616, 0.364, 0.5245], ["Pd", "8f", 0.2217, 0.1366, 0.3206], ["Si", "4e", 0, 0.6163, 0.25], ["Si", "8f", 0.1721, 0.1324, 0.5669]], "relaxed_in": "r²SCAN", "starting_structure": "a calculated one from the Materials Project"}, "ground_state": {"method": "r²SCAN", "program": "our DFT code", "energy_above_hull_meV_per_atom": 0, "magnetic_order": "none"}, "run_times": {"this_property": ["Our DFT code, r²SCAN single point with Bader charges (22 atoms, 200 k-points): 24 s on 16 vCPUs (AMD EPYC)."]}}